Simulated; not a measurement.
{"formula": "SrCa2V2O8", "space_group": "R-3", "property": "band gap under pressure", "method": {"name": "r²SCAN, from cells of slightly less and more volume with the shape and atoms relaxed, at 0 K", "program": "dft", "known_error": "In our tests of r²SCAN on nine mostly stiff crystals without moments, the gap's dE/d ln V was on average 1.0 eV from the measured one and its dE/dP 7 meV per GPa, though a soft crystal's error per GPa can be many times that."}, "notes": ["The remaining notes are on the crystal's structure and ground state.", "In our tests on thirteen oxides of pentavalent V, the gap in r²SCAN was from 13% narrower than the measured one to 30% wider, and more often wider."], "caution": "Some of these results are doubtful; see the notes after them.", "structure": {"cell": {"a": 5.518, "c": 19.304}, "sites": [["Sr", "3a", 0, 0, 0], ["Ca", "6c", 0, 0, 0.1988], ["V", "6c", 0, 0, 0.4084], ["O", "6c", 0, 0, 0.3213], ["O", "18f", 0.0032, 0.427, 0.2296]], "relaxed_in": "r²SCAN", "starting_structure": "a calculated one, made by putting other elements into a structure from the Materials Project or the Crystallography Open Database and relaxing it with the learned potential PET-OMat"}, "values": {"gap_slope_with_pressure_meV_per_GPa": 9.8, "gap_slope_with_log_volume_eV": -0.96, "least_direct_gap_slope_with_log_volume_eV": -1.17, "hydrostatic_bulk_modulus_GPa": 98.1}, "ground_state": {"method": "r²SCAN", "program": "dft", "energy_above_hull_meV_per_atom": 0, "band_gap_eV": 4.09, "magnetic_order": "none"}, "notes_on_the_results": {"notes": ["With 2% less and more volume (steps of 0.02 in ln V), and the shape and atoms relaxed, the pressure changes by +2.06 and −1.86 GPa, which is a bulk modulus of 98.1 GPa. Each 1% of volume changes a by 0.37% and c by 0.25%.", "The r²SCAN gap changes by +20 meV when squeezed and by −19 meV when stretched, so dE/d ln V is −0.96 eV and dE/dP is 9.8 meV per GPa.", "The least direct gap changes by +24 meV when squeezed and by −23 meV when stretched, so its dE/d ln V is −1.17 eV and its dE/dP is 11.9 meV per GPa.", "A slope of under 1 eV in the volume is within the method's error, so even its sign is unsure."]}, "run_times": {"this_property": ["r²SCAN relaxation in a fixed cell, 5 runs (13 atoms, 245 k-points): from 10 s (3 steps) to 16 s (5 steps) on 16 vCPUs (AMD EPYC), summing to 61 s.", "r²SCAN single point with band energies, 3 runs (13 atoms, bands at 28 k-points): from 8 s (81 k-points) to 9 s (4×4×4 k-mesh) on 4 vCPUs (AMD EPYC), summing to 25 s.", "Together these used 18 vCPU-minutes."]}}